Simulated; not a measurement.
{"formula": "Tl4Y3NpSe8", "space_group": "R-3m", "property": "band gap", "method": {"name": "HSE06, without phonons or spin–orbit coupling", "program": "dft", "known_error": "We have no test on such magnets, and in our tests on four magnetic dioxides of actinides HSE06 missed the measured gap by 0.3 eV on average."}, "notes": ["Whether the gap is direct is left open, since the calculated cell is nearly 4 copies of a smaller one, whose bands it folds together.", "Spin–orbit coupling, which is left out, splits a partly filled f shell, and may change this gap markedly.", "The remaining notes are on the crystal's structure and ground state.", "A partly filled 5f shell has several states in r²SCAN, and a calculation can end in one that is up to 0.1 eV per atom above the lowest, with another gap and another ranking of the magnetic orders.", "The ground state's moments on neptunium are the spins alone, without the orbital moments that spin–orbit coupling brings. The real moments on neptunium, and their order, may be quite different, or they may vanish.", "r²SCAN puts the filled 5f levels of neptunium too high and the empty ones too low, so the real gap may be much wider than r²SCAN's.", "r²SCAN+rVV10 can choose the wrong magnetic order, or give one to a crystal that really has none."], "caution": "Some of these results are doubtful; see the notes after them.", "structure": {"cell": {"a": 8.348, "c": 23.018}, "sites": [["Tl", "3a", 0, 0, 0], ["Tl", "9e", 0.5, 0, 0], ["Y", "9d", 0.5, 0, 0.5], ["Np", "3b", 0, 0, 0.5], ["Se", "6c", 0, 0, 0.2353], ["Se", "18h", 0.1638, 0.8362, 0.0975]], "relaxed_in": "r²SCAN+rVV10", "starting_structure": "a calculated one from the Alexandria database"}, "values": {"band_gap_eV": 1.82, "gap_type": null, "least_direct_gap_eV": null, "band_gap_with_spin_orbit_eV": null}, "ground_state": {"method": "r²SCAN+rVV10", "program": "dft", "energy_above_hull_meV_per_atom": 2, "band_gap_eV": 1.29, "band_gap_with_spin_orbit_eV": 1.03, "magnetic_order": "ferromagnetic", "kind_of_order_is_decided_in_this_method": false}, "notes_on_the_results": {"notes": ["HSE06's state is the lower of two that were found with the d or f orbitals filled differently, by 50 meV per atom.", "HSE06 with spin–orbit coupling isn't set up here for magnets. The change that the coupling makes in r²SCAN+rVV10 would leave a gap of 1.56 eV, but what it does to this partly filled shell there needn't hold in HSE06.", "The remaining notes are on the crystal's structure and ground state.", "The magnetic order is undecided, since the lowest states are too close to rank with confidence.", "The magnetic order is in doubt, since the runs that ranked the orders may have filled the orbitals differently.", "A run with spin–orbit coupling can settle in several states, so it was started both afresh and from the saved density of a run without the coupling. The start from the density gives the values with the coupling, since it ended 73 meV per Np atom below the fresh start, which had a gap of 0.77 eV. These starts can't rule out a still lower state. Each run that read the density was on the DFT code, and its time includes a repeat of the run that saved it."]}, "run_times": {"this_property": ["HSE06 single point with band energies, 2 runs (16 atoms, 16 k-points, bands at 2 k-points, spin-polarised): 5.2 to 15 min each on 16 vCPUs (Intel Xeon).", "PBEsol+U single point, 2 runs (16 atoms, 9 k-points, spin-polarised): 17 to 24 s each on 4 vCPUs (Intel Xeon).", "PBEsol+U search for the lowest filling of the orbitals (16 atoms, 9 k-points, spin-polarised, light settings): 21 s on 4 vCPUs (Intel Xeon).", "Together these used 5.5 vCPU-hours."]}}